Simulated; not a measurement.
{"material": "amorphous SiO₂/largely crystalline HfO₂ with an oxide layer of 50% Tb and 50% Tm", "family": "dipole layers between amorphous silica and largely crystalline hafnia", "design": {"dopant": "Tb", "codopant": "Tm", "share": 50}, "added_cations_1e14_per_cm2": {"Tb": 3.63, "Tm": 3.63}, "method": "Learned potentials made this structure. NEP89 quenched the two films, and PET-MAD relaxed them, and then, with every mass set to 25 u, melted the middle of the stack at 5000 K, held it at 3200 K for 4.5 ps, cooled it to 1400 K in 9 ps and then to 100 K, and relaxed it. r²SCAN in our DFT code at 500 eV (PAW, Γ point, dipole correction) then relaxed it for up to 12 steps, towards 0.12 eV/Å. Atoms tagged 0 stayed where the potentials put them, and those tagged 2 moved as one body. The undoped stacks' and crystalline oxides' values were calculated beforehand in our DFT code, with the same PAW files. A threshold shift is the vacuum step of a blank, which is the same stack with a layer of HfO₂, less this stack's. The learned potential is poor for open 4f shells, so it melted Y in place of Tb, and only the DFT relaxation tells the two apart. There Tb is trivalent, with its 4f electrons held in the core, so their levels are left out of the gap. The learned potential is poor for open 4f shells, so it melted Lu in place of Tm, and only the DFT relaxation tells the two apart. There Tm is trivalent, with its 4f electrons held in the core, so their levels are left out of the gap.", "check_against_measurements": "This method missed its check: for six elements, differences between mean shifts were 0.32 V off, where 0.25 was allowed and predicting no change gives 0.44. That supports a large change's direction, and not its size. The other quantities are unchecked. No measured shift was compared for Tb. No measured shift was compared for Tm.", "limits": "There is no silicon channel, gate metal or fixed charge, and the layer was put at the interface by hand. The potentials have no explicit long-range electrostatics. PET-MAD's energies favour large dipoles more than r²SCAN's do, so it probably exaggerates differences between layers. The slab's free faces can set its gap. The melt's height is fixed by an assumed volume for each oxide, which the added thickness mostly repeats.", "note": "This is one small glass. Its step scatters from glass to glass by 0.6 to 1.2 V, depending on the layer, so only the mean of many is a prediction. A state's shares are as our DFT code divides it among the atoms, and another division would give other shares.", "caution": "Some of these results are doubtful; see the notes after them.", "zero_of_the_shifts": "The blank only adds HfO₂ to HfO₂, which should shift nothing, yet its vacuum step lies 0.26 ± 0.05 V from that of the stack with no layer, for an unknown cause. So the zero of these shifts is unsure by about that much, and those from the blank were mostly more negative than the measured ones.", "threshold_shift_of_all_cells_V": {"mean": -0.295, "standard_error": 0.077, "cells": 128, "mean_from_the_stack_with_no_layer": -0.03}, "r2SCAN": {"vacuum_step_hafnia_less_silica_eV": -1.265, "slab_gap_eV": 4.081, "highest_filled_state_shares": {"O": 0.94, "Si": 0.01, "Hf": 0.0, "Tb": 0.03, "Tm": 0.01}, "lowest_empty_state_shares": {"O": 0.39, "Si": 0.0, "Hf": 0.61, "Tb": 0.0, "Tm": 0.0}, "threshold_shift_V": -0.593, "largest_force_left_eV_per_angstrom": 0.52, "dopants": {"Tb": {"effective_coordination_number": 5.32, "oxygen_bond_angstrom": 2.301, "share_of_its_oxygens_on_Si": 0.25, "share_of_its_oxygens_on_Hf": 0.56}, "Tm": {"effective_coordination_number": 5.0, "oxygen_bond_angstrom": 2.2, "share_of_its_oxygens_on_Si": 0.47, "share_of_its_oxygens_on_Hf": 0.53}}, "Si_O_Si_bridges": 42, "oxygens_on_one_Si": 12, "O_O_bonds": 0}, "structure_from_the_learned_potentials": {"cell_angstrom": [10.5, 10.5, 29.0], "elements": "O O Si O Si O O O O O Si Si O O O O O O O Si O O Si O O O O O Si O O O O Si O Si O Si O O Si O O O Si O O O Si O Si Si Si Si Si O O O O O O O O O Si Si Si Si O Si O Si Hf O O O Hf Hf O O O O O O Hf Hf O O O O O O O O O O O O O O O Hf Hf O O Hf Hf O O Hf Hf O O O Hf O O Hf Hf Hf O Hf O O O O O Hf O O Hf Hf O Hf O O O O Hf Hf O O Hf Hf Tb O Tb O Tm O O O O O O Tb Tm O Tb Tm O O O Tm", "tags": "00010011011110000011101100110101000001010110010010111111110011111000000011221221212122212111122122222211211112222122112211212112221121111212111211111111111111111111", "positions_angstrom": [[3.497, 2.172, 6.201], [4.709, 10.22, 8.528], [0.591, 2.062, 8.563], [7.46, 2.59, 9.006], [2.102, 1.363, 6.211], [1.678, 7.81, 5.103], [0.911, 2.033, 10.178], [7.19, 6.911, 14.591], [9.574, 1.588, 8.219], [7.029, 9.404, 11.787], [6.914, 3.96, 9.617], [9.228, 5.28, 11.411], [5.574, 3.631, 10.482], [1.025, 2.388, 5.546], [9.637, 4.157, 6.294], [4.038, 8.484, 5.755], [7.383, 0.137, 8.17], [5.687, 0.768, 6.361], [8.56, 5.726, 12.849], [1.074, 4.383, 13.057], [6.528, 6.869, 11.819], [10.448, 8.305, 8.836], [4.887, 2.191, 10.092], [9.717, 6.506, 10.489], [1.365, 6.654, 7.484], [8.922, 6.267, 7.915], [7.778, 7.962, 9.655], [2.547, 8.336, 9.643], [2.509, 8.99, 5.861], [8.331, 4.831, 15.97], [2.26, 10.498, 5.336], [3.434, 2.015, 10.752], [4.19, 7.248, 8.132], [8.236, 1.189, 9.038], [9.948, 6.637, 5.568], [6.011, 10.142, 7.502], [7.526, 5.428, 5.874], [4.101, 8.628, 9.139], [5.747, 3.474, 6.276], [6.156, 2.453, 14.925], [4.978, 2.168, 6.816], [8.065, 4.528, 10.588], [0.714, 0.116, 15.978], [4.911, 2.234, 8.459], [9.001, 5.64, 6.423], [5.93, 4.953, 13.61], [5.216, 6.1, 6.236], [1.629, 1.094, 7.76], [1.954, 1.84, 11.451], [0.963, 3.523, 7.923], [6.942, 6.124, 13.191], [9.191, 7.278, 9.172], [7.15, 0.501, 11.585], [2.855, 3.477, 16.765], [6.667, 8.142, 10.853], [0.106, 4.281, 14.354], [2.013, 5.678, 13.353], [2.0, 3.065, 12.638], [6.573, 4.87, 8.329], [2.074, 9.091, 7.414], [8.647, 1.509, 15.387], [5.822, 1.061, 10.829], [1.757, 0.529, 12.336], [2.823, 1.654, 18.863], [7.209, 1.235, 14.661], [6.244, 4.941, 6.722], [4.938, 7.596, 6.764], [1.471, 7.997, 8.409], [6.199, 8.6, 7.036], [1.042, 6.544, 5.885], [1.518, 5.007, 5.601], [0.704, 3.779, 6.321], [9.798, 9.144, 19.784], [8.102, 2.661, 20.147], [6.414, 6.575, 22.081], [9.914, 4.052, 21.892], [6.404, 3.908, 19.747], [8.163, 5.46, 22.374], [8.159, 9.339, 23.827], [8.111, 10.457, 20.274], [6.414, 4.051, 21.89], [8.149, 5.222, 20.183], [2.913, 6.574, 22.083], [4.026, 2.332, 16.724], [4.663, 5.46, 22.374], [1.162, 0.212, 22.359], [8.166, 6.9, 23.894], [4.519, 6.371, 16.395], [9.912, 1.331, 22.073], [1.355, 2.92, 16.706], [0.005, 7.523, 18.97], [6.787, 10.258, 15.233], [4.75, 5.258, 20.161], [4.661, 9.34, 23.831], [4.663, 6.899, 23.897], [4.723, 2.715, 19.975], [6.41, 9.303, 21.878], [4.661, 4.086, 23.843], [9.913, 6.577, 22.072], [4.661, 1.644, 23.888], [9.913, 9.306, 21.876], [6.414, 8.049, 23.464], [4.738, 6.496, 18.516], [4.691, 10.489, 20.207], [2.913, 9.3, 21.877], [8.2, 6.51, 18.329], [9.813, 3.774, 19.767], [2.786, 7.361, 18.613], [4.73, 7.95, 20.031], [1.162, 5.46, 22.372], [9.913, 8.048, 23.459], [1.164, 4.086, 23.844], [1.162, 1.643, 23.89], [0.067, 4.481, 11.765], [2.913, 8.049, 23.464], [2.912, 1.327, 22.072], [3.751, 0.324, 14.751], [2.813, 6.28, 15.107], [9.913, 2.793, 23.472], [6.412, 2.793, 23.47], [9.574, 2.413, 18.049], [8.022, 1.274, 18.679], [8.162, 4.086, 23.846], [6.466, 5.218, 18.105], [2.911, 4.05, 21.888], [6.476, 2.507, 18.162], [2.935, 4.494, 18.083], [4.661, 0.211, 22.358], [1.158, 6.899, 23.894], [6.412, 1.327, 22.076], [4.768, 1.291, 18.455], [2.727, 3.4, 19.921], [8.162, 1.644, 23.892], [3.143, 9.18, 19.609], [1.245, 5.104, 20.15], [8.119, 7.926, 19.816], [1.213, 9.995, 19.912], [1.161, 9.339, 23.83], [1.181, 6.122, 18.327], [8.162, 0.214, 22.358], [6.308, 7.725, 18.085], [9.466, 10.263, 18.124], [6.406, 9.063, 19.703], [2.913, 2.793, 23.468], [1.692, 9.812, 14.207], [6.448, 10.468, 18.215], [9.208, 9.626, 15.893], [8.867, 7.545, 16.769], [9.736, 3.287, 16.016], [3.797, 9.887, 17.801], [10.288, 8.45, 14.448], [1.236, 6.214, 16.275], [8.419, 0.735, 10.577], [3.166, 8.194, 14.776], [3.293, 4.183, 15.344], [4.818, 9.273, 15.839], [6.269, 4.997, 15.718], [9.87, 5.07, 18.174], [0.941, 1.049, 17.96], [4.143, 2.308, 14.449], [7.395, 1.168, 13.021], [5.173, 8.368, 10.295], [0.887, 2.561, 19.997], [9.485, 6.474, 14.961]]}, "structure_after_r2SCAN": {"cell_angstrom": [10.5, 10.5, 29.0], "elements": "O O Si O Si O O O O O Si Si O O O O O O O Si O O Si O O O O O Si O O O O Si O Si O Si O O Si O O O Si O O O Si O Si Si Si Si Si O O O O O O O O O Si Si Si Si O Si O Si Hf O O O Hf Hf O O O O O O Hf Hf O O O O O O O O O O O O O O O Hf Hf O O Hf Hf O O Hf Hf O O O Hf O O Hf Hf Hf O Hf O O O O O Hf O O Hf Hf O Hf O O O O Hf Hf O O Hf Hf Tb O Tb O Tm O O O O O O Tb Tm O Tb Tm O O O Tm", "tags": "00010011011110000011101100110101000001010110010010111111110011111000000011221221212122212111122122222211211112222122112211212112221121111212111211111111111111111111", "positions_angstrom": [[3.497, 2.172, 6.201], [4.709, 10.22, 8.528], [0.591, 2.062, 8.563], [7.441, 2.575, 9.048], [2.102, 1.363, 6.211], [1.678, 7.81, 5.103], [0.925, 1.924, 10.142], [7.256, 7.488, 14.275], [9.574, 1.588, 8.219], [7.075, 9.389, 11.74], [6.885, 3.965, 9.615], [9.187, 5.275, 11.362], [5.55, 3.628, 10.477], [1.025, 2.388, 5.546], [9.637, 4.157, 6.294], [4.038, 8.484, 5.755], [7.383, 0.137, 8.17], [5.687, 0.768, 6.361], [8.574, 5.716, 12.821], [1.009, 4.168, 12.802], [6.617, 6.825, 11.666], [10.448, 8.305, 8.836], [4.944, 2.162, 10.083], [9.684, 6.532, 10.488], [1.365, 6.654, 7.484], [8.922, 6.267, 7.915], [7.776, 8.016, 9.56], [2.549, 8.337, 9.637], [2.509, 8.99, 5.861], [8.148, 4.743, 15.657], [2.26, 10.498, 5.336], [3.504, 1.937, 10.748], [4.19, 7.248, 8.132], [8.236, 1.189, 9.038], [9.948, 6.637, 5.568], [6.011, 10.142, 7.502], [7.526, 5.428, 5.874], [4.101, 8.626, 9.136], [5.747, 3.474, 6.276], [5.962, 2.234, 14.438], [4.978, 2.168, 6.816], [8.017, 4.556, 10.556], [0.652, -0.278, 15.403], [4.911, 2.234, 8.459], [9.001, 5.64, 6.423], [5.985, 5.201, 13.636], [5.216, 6.1, 6.236], [1.629, 1.094, 7.76], [1.999, 1.657, 11.331], [0.963, 3.523, 7.923], [7.007, 6.344, 13.184], [9.185, 7.293, 9.156], [7.268, 0.469, 11.542], [2.822, 3.098, 16.254], [6.69, 8.148, 10.782], [0.059, 4.08, 14.103], [1.984, 5.434, 12.971], [1.888, 2.81, 12.517], [6.573, 4.87, 8.329], [2.074, 9.091, 7.414], [8.383, 1.449, 15.47], [5.906, 1.075, 10.87], [1.982, 0.306, 12.159], [2.819, 1.208, 18.365], [7.153, 1.12, 14.464], [6.244, 4.941, 6.722], [4.938, 7.596, 6.764], [1.471, 7.997, 8.409], [6.199, 8.6, 7.036], [1.042, 6.544, 5.885], [1.518, 5.007, 5.601], [0.704, 3.779, 6.321], [9.779, 8.756, 19.215], [8.08, 2.28, 19.542], [6.425, 6.214, 21.524], [9.925, 3.691, 21.335], [6.396, 3.492, 19.224], [8.175, 5.099, 21.817], [8.171, 8.978, 23.27], [8.109, 10.112, 19.687], [6.425, 3.69, 21.333], [8.202, 4.852, 19.59], [2.924, 6.214, 21.526], [3.966, 1.934, 16.217], [4.674, 5.1, 21.816], [1.173, -0.148, 21.802], [8.178, 6.539, 23.337], [4.513, 5.918, 16.034], [9.924, 0.971, 21.516], [1.339, 2.518, 16.14], [0.039, 7.059, 18.63], [6.786, 10.108, 14.84], [4.725, 4.856, 19.665], [4.672, 8.979, 23.274], [4.674, 6.538, 23.34], [4.74, 2.305, 19.415], [6.422, 8.942, 21.321], [4.673, 3.725, 23.286], [9.925, 6.217, 21.515], [4.672, 1.283, 23.331], [9.925, 8.945, 21.319], [6.425, 7.689, 22.907], [4.732, 6.146, 18.082], [4.719, 10.127, 19.663], [2.924, 8.94, 21.32], [8.159, 6.09, 17.743], [9.855, 3.366, 19.257], [2.793, 6.987, 18.169], [4.773, 7.6, 19.53], [1.173, 5.099, 21.815], [9.925, 7.687, 22.902], [1.175, 3.726, 23.287], [1.174, 1.283, 23.333], [-0.028, 4.334, 11.554], [2.924, 7.688, 22.907], [2.923, 0.966, 21.515], [3.86, -0.174, 14.432], [2.947, 5.92, 14.677], [9.924, 2.433, 22.914], [6.424, 2.432, 22.913], [9.706, 2.0, 17.655], [8.027, 0.915, 18.018], [8.173, 3.725, 23.289], [6.391, 4.84, 17.667], [2.922, 3.69, 21.331], [6.45, 2.184, 17.533], [2.888, 4.071, 17.586], [4.672, -0.15, 21.801], [1.169, 6.538, 23.337], [6.424, 0.966, 21.518], [4.75, 0.888, 17.887], [2.733, 2.967, 19.415], [8.174, 1.283, 23.335], [3.152, 8.822, 19.083], [1.244, 4.696, 19.63], [8.1, 7.552, 19.226], [1.202, 9.597, 19.33], [1.173, 8.978, 23.273], [1.214, 5.759, 17.868], [8.174, -0.147, 21.801], [6.306, 7.37, 17.499], [9.447, 9.864, 17.539], [6.427, 8.717, 19.148], [2.924, 2.432, 22.911], [1.806, 9.318, 13.818], [6.444, 10.098, 17.634], [9.081, 9.231, 15.301], [9.069, 7.273, 16.414], [9.681, 3.188, 15.833], [3.839, 9.459, 17.293], [10.376, 8.078, 13.962], [1.326, 5.97, 15.808], [8.514, 0.676, 10.524], [3.393, 7.761, 14.269], [3.332, 3.809, 14.868], [5.123, 8.701, 15.403], [6.071, 4.248, 15.5], [9.961, 4.604, 17.555], [0.952, 0.592, 17.38], [3.915, 1.757, 13.926], [7.704, 1.142, 12.923], [5.172, 8.394, 10.293], [0.92, 2.157, 19.589], [9.766, 6.209, 14.693]]}, "notes_on_the_results": {"known_limit": "Where our DFT code holds a lanthanide's 4f shell in the core, it uses pslibrary's PAW files with an added f projector. That projector was set by agreement with VASP, so a repeat in VASP isn't wholly independent. "}, "run_times": ["melt and quench of 2 cells with the learned potential PET-MAD, 64 runs (164 atoms): 1,967 to 5,433 s each on 4 vCPUs (AMD EPYC, Intel Xeon).", "r²SCAN relaxation in our DFT code, 128 runs (164 atoms): 155 to 978 s each on 16 vCPUs (AMD EPYC, Intel Xeon).", "HSE06 single point in our DFT code, 4 runs (164 atoms): 608 to 1,750 s each on 16 vCPUs (AMD EPYC, Intel Xeon)."]}